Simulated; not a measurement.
{"formula": "V7Ru", "space_group": "Im-3m", "property": "plasma frequency and Fermi velocity", "method": {"name": "r²SCAN", "program": "The DFT code and BoltzTraP2 26.3.1", "known_error": "In our tests on 28 metals, its plasma frequencies missed the measured ones by 13% in the median and were mostly too high, most of all in the magnets Fe and FeSn, at 1.7 and 2.6 times the measured."}, "notes": ["BoltzTraP2 interpolated the bands from 84 irreducible k-points. The sums over the Fermi surface are at 300 K, without spin–orbit coupling. The plasma frequency is Drude's, unscreened. All electrons are taken to have one mean free path λ, which isn't calculated. Correlations that make electrons heavier are left out.", "These are the figures of the magnetic order that is given, and can change much with that order."], "caution": "The crystal's structure or ground state is in some doubt; see the notes after the results.", "structure": {"cell": {"a": 5.952}, "sites": [["V", "6b", 0, 0.5, 0.5], ["V", "8c", 0.25, 0.25, 0.25], ["Ru", "2a", 0, 0, 0]], "relaxed_in": "r²SCAN", "starting_structure": "a calculated one, made by putting other elements into a structure from the Materials Project or the Crystallography Open Database and relaxing it with the learned potential PET-OMat"}, "values": {"plasma_frequency_eV": 5.88, "rms_fermi_velocity_1e5_m_per_s": 3.77, "resistivity_times_mean_free_path_1e-16_ohm_m2": 5.91, "spin_polarisation_of_current_percent": -8}, "ground_state": {"method": "r²SCAN", "program": "dft", "energy_above_hull_meV_per_atom": 15, "magnetic_order": "ferromagnetic", "kind_of_order_is_decided_in_this_method": false}, "notes_on_the_results": {"notes": ["The mean plasma frequency is 3.98 eV for the majority spin and 4.32 eV for the minority spin, which add in squares. In these sums the two spins have 0.52 and 0.70 states per eV and atom, with root-mean-square velocities of 3.90 and 3.67 × 10⁵ m/s. With one relaxation time, the current's spin polarisation is 8%, in favour of the minority spin.", "The remaining notes are on the crystal's structure and ground state.", "The crystal lies 15 meV per atom above another structure of this formula, one from Alexandria in space group I4/mmm.", "The magnetic order is undecided, since the lowest states are too close to rank with confidence. DFT often gives a metal weak moments that the real one lacks, so this one's may not be real."]}, "run_times": {"this_property": ["r²SCAN single point with band energies (8 atoms, 10×10×10 k-mesh, bands at 35 k-points, spin-polarised): 11 s on 4 vCPUs (AMD EPYC).", "r²SCAN single point with band energies, 2 runs (8 atoms, 10×10×10 k-mesh, spin-polarised): 8 s (bands at 84 k-points) and 13 s (bands at 320 k-points) on 16 vCPUs.", "BoltzTraP2, band interpolation and Boltzmann transport, 2 runs (8 atoms, 18 bands): 14 s (35 irreducible k-points) and 14 s (84 irreducible k-points) on 4 vCPUs (AMD EPYC).", "Together these used 8.2 vCPU-minutes."]}}